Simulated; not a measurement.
{"formula": "K2U3O8(IO3)4", "space_group": "P-1", "property": "band gap", "method": {"name": "HSE06, without phonons or spin–orbit coupling, but for the values that name the coupling", "program": "dft"}, "notes": ["The change that spin–orbit coupling makes to the gap is from HSE06 made self-consistent with it.", "Coordinates of k are in the reciprocal axes of the conventional cell."], "structure": {"cell": {"a": 7.058, "b": 7.879, "c": 9.078, "alpha": 92.89, "beta": 105.37, "gamma": 91.31}, "sites": [["K", "2i", 0.25, 0.603, 0.8376], ["U", "1a", 0, 0, 0], ["U", "2i", 0.4503, 0.0843, 0.8074], ["I", "2i", 0.123, 0.797, 0.3786], ["I", "2i", 0.2923, 0.3471, 0.4357], ["O", "2i", 0.0432, 0.2832, 0.4405], ["O", "2i", 0.0472, 0.2149, 0.0816], ["O", "2i", 0.0855, 0.5919, 0.2798], ["O", "2i", 0.1077, 0.1052, 0.7099], ["O", "2i", 0.2267, 0.9044, 0.2361], ["O", "2i", 0.3088, 0.9858, 0.9856], ["O", "2i", 0.347, 0.5283, 0.5719], ["O", "2i", 0.4269, 0.1878, 0.558], ["O", "2i", 0.4282, 0.8692, 0.7246], ["O", "2i", 0.4697, 0.302, 0.8857]], "relaxed_in": "r²SCAN", "starting_structure": "a measured one from the Crystallography Open Database"}, "values": {"band_gap_eV": 4.05, "gap_type": "indirect, but nearly direct", "valence_top_at": "zone-boundary point k = (0.5, 0, −0.5)", "conduction_bottom_at": "zone-boundary point k = (0.5, 0.5, −0.5)", "least_direct_gap_eV": 4.06, "least_direct_gap_at": "zone-boundary point k = (0.5, 0, −0.5)", "band_gap_with_spin_orbit_eV": 3.59, "gap_type_with_spin_orbit": "indirect", "least_direct_gap_with_spin_orbit_eV": 3.7}, "ground_state": {"method": "r²SCAN", "program": "dft", "energy_above_hull_meV_per_atom": 0, "band_gap_eV": 2.36, "band_gap_with_spin_orbit_eV": 1.91, "magnetic_order": "none"}, "notes_on_the_results": {"notes": ["A uranyl group also absorbs light from about 2.5 eV (Skrodzki et al., 2018, Sci. Rep. 8, 11629), by an excitation within the group, which a band gap leaves out."]}, "run_times": {"this_property": ["HSE06 single point with band energies (29 atoms, 24 k-points, bands at 5 k-points): 5.0 min on 32 vCPUs (AMD EPYC).", "HSE06 single point with band energies (29 atoms, 12 k-points, bands at 3 k-points): 3.4 min on 16 vCPUs (AMD EPYC).", "HSE06+SOC single point with band energies (29 atoms, 12 k-points, bands at 3 k-points): 45 min on 32 vCPUs (AMD EPYC).", "Together these used 28 vCPU-hours."]}}